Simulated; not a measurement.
{"formula": "Ag2V4O11", "space_group": "C2/m", "property": "electric field gradients and quadrupole couplings", "method": {"name": "r²SCAN", "program": "dft", "known_error": "In our tests on 74 crystals, 83 quadrupole couplings of various elements lay typically 10% from the measured ones, and within 25% four times in five, though small ones can be far off."}, "notes": ["The gradients are for atoms at rest. Vzz is the tensor's principal value of largest size. A coupling is the size of eQVzz/h, for the isotope's tabulated quadrupole moment Q (Stone, IAEA, INDC(NDS)-0833, 2021). A site's number counts its element's sites in the structure's order.", "The remaining notes are on the crystal's structure and ground state.", "r²SCAN puts Cu's and Ag's filled d levels too high, so such a compound's gap is typically 0.8 to 1.5 eV too narrow, and can close."], "caution": "Some of these results are doubtful; see the notes after them.", "structure": {"cell": {"a": 15.269, "b": 3.542, "c": 9.444, "beta": 127.24}, "sites": [["Ag", "4i", 0.1166, 0, 0.725], ["V", "4i", 0.1461, 0, 0.1497], ["V", "4i", 0.3662, 0, 0.5776], ["O", "2a", 0, 0, 0], ["O", "4i", 0.1653, 0, 0.4093], ["O", "4i", 0.178, 0, 0.0167], ["O", "4i", 0.3186, 0, 0.3582], ["O", "4i", 0.3465, 0, 0.7821], ["O", "4i", 0.5006, 0, 0.312]], "relaxed_in": "r²SCAN", "starting_structure": "a measured one from the Crystallography Open Database"}, "values": {"sites": {"Ag": {"Vzz_1e21_V_per_m2": 6.11, "asymmetry": 0.13}, "V1": {"Vzz_1e21_V_per_m2": 3.53, "asymmetry": 0.51, "Vzz_axis": "at 75° to its shortest bond (to O)", "isotope": "51V", "quadrupole_coupling_size_MHz": 4.44, "highest_NQR_line_MHz": 0.925}, "V2": {"Vzz_1e21_V_per_m2": 2.94, "asymmetry": 0.31, "Vzz_axis": "at 37° to its shortest bond (to O)", "isotope": "51V", "quadrupole_coupling_size_MHz": 3.69, "highest_NQR_line_MHz": 0.784}, "O1": {"Vzz_1e21_V_per_m2": -4.3, "asymmetry": 0.89, "isotope": "17O", "quadrupole_coupling_size_MHz": 2.66, "highest_NQR_line_MHz": 0.717}, "O2": {"Vzz_1e21_V_per_m2": 4.84, "asymmetry": 0.13, "isotope": "17O", "quadrupole_coupling_size_MHz": 3.0, "highest_NQR_line_MHz": 0.896}, "O3": {"Vzz_1e21_V_per_m2": -2.2, "asymmetry": 0.01, "isotope": "17O", "quadrupole_coupling_size_MHz": 1.36, "highest_NQR_line_MHz": 0.408}, "O4": {"Vzz_1e21_V_per_m2": -2.42, "asymmetry": 0.83, "isotope": "17O", "quadrupole_coupling_size_MHz": 1.5, "highest_NQR_line_MHz": 0.408}, "O5": {"Vzz_1e21_V_per_m2": 4.24, "asymmetry": 0.61, "isotope": "17O", "quadrupole_coupling_size_MHz": 2.62, "highest_NQR_line_MHz": 0.74}, "O6": {"Vzz_1e21_V_per_m2": 2.38, "asymmetry": 0.92, "isotope": "17O", "quadrupole_coupling_size_MHz": 1.47, "highest_NQR_line_MHz": 0.394}}}, "ground_state": {"method": "r²SCAN", "program": "dft", "energy_above_hull_meV_per_atom": 4, "magnetic_order": "none"}, "notes_on_the_results": {"notes": ["By Löwdin's projections, V1's d orbitals hold 3.20 electrons, and dxy + dx²−y² − (dxz + dyz)/2 − dz² is +0.11, with z along the axis of Vzz; V2's d orbitals hold 3.23 electrons, and dxy + dx²−y² − (dxz + dyz)/2 − dz² is +0.01, with z along the axis of Vzz. These counts move charge from anions to cations, so they compare only between sites with like neighbours, and to about 0.03 electron. A positive imbalance makes Vzz more positive, but uneven p orbitals, which aren't counted, often outweigh it.", "Where the asymmetry is near 1, Vzz's sign and axis say little."]}, "run_times": {"this_property": ["r²SCAN single point with electric field gradients (17 atoms, 192 k-points): 10 s on 16 vCPUs (Intel Xeon).", "r²SCAN single point (17 atoms, 192 k-points): 14 s on 16 vCPUs (Intel Xeon).", "Together these used 6.4 vCPU-minutes."]}}